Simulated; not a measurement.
{"material": "IrSi on 3C-SiC(001)", "family": "contacts to silicon carbide", "design": {"semiconductor": "3C-SiC", "face": "(001)", "contact": "IrSi"}, "name": "IrSi on 3C-SiC(001)", "semiconductor": "3C-SiC", "semiconductor_face": "(001)", "contact": "IrSi", "contact_structure": "MnP type", "contact_space_group": "Pnma", "spin": "none, so any magnetic order is left out", "terminating_element": null, "segregated_element": null, "method": "Periodic cells of alternating semiconductor and contact, each with two interfaces and its own orientation of the contact, which takes the strain. The learned potential PET-MAD chose each cell's endings and arrangement. Our DFT code then relaxed all but the semiconductor's middle in r²SCAN (PAW, 480 eV). A barrier joins r²SCAN's Fermi level to the bulk's HSE06 band edges through the electrostatic potential in that middle, with spin–orbit coupling in the valence edge. It and the interface energy are means of the cell's two interfaces. The interface energy is against the bulk semiconductor and the strained contact, whose strain energy is the learned potential's, at the chemical potentials given, which are in the middle of any range that is left free, and against the pure element for any added atoms. That with no reservoir has each cell at the potentials that favour it least, of those that the two crystals allow. A relaxation has settled once its forces are under 0.12 eV/Å and the next step promises under 0.03 eV, or once they are under 0.35 eV/Å and two steps have gained under 0.03 eV.", "check_against_measurements": {"summary": "This method failed its comparison with measurements on such contacts. Against 8 published barriers of cleanly laid or reacted contacts on bare 6H-SiC, it was 0.39 eV off (root mean square), and 0.18 eV too high on average. Seven more, on oxygen-covered 3C-SiC, were 0.71 eV too low. Over all 15, the difference between two contacts was 0.51 eV off, which is worse than the 0.41 eV of predicting none, and had the right sign in only 12 of 23 pairs that differ by 0.2 eV or more. Most compounds, and interface energies, are unchecked. The calculated gaps are 0.11 to 0.14 eV under the measured ones in Hara's thesis (Kyoto University). So these values are this method's, and aren't known to be a real contact's.", "properties": {}}, "notes": ["every interface is clean and at 0 K; the search lets the outer 3 to 4 Å of each crystal mix, which for a reactive metal can take up most or all of the contact, as that may be only 11 Å thick", "the search is short and can miss the lowest arrangement, and the barriers have no image lowering or band bending", "the k-mesh is shifted to leave out the zone's centre, so states at a band's very edge aren't sampled; a negative barrier means that the Fermi level lies in the band, and its size is rough", "VASP supplied the band edges' small steps from the k-mesh to the true extrema, and the spin–orbit shift"], "caution": "Some of these results are doubtful; see the notes after them.", "electron_barrier_eV": 0.56, "hole_barrier_eV": 1.66, "hse06_band_gap_eV": 2.22, "interface_energy_J_per_m2": 1.38, "interface_energy_with_no_reservoir_J_per_m2": 1.6, "values_are": "means over the cells", "cells_without_a_result": 0, "barrier_standard_error_eV": 0.26, "barrier_standard_error_is": "from the difference between a cell's two interfaces", "chemical_potentials_against_the_elements_eV": {"Si": -0.36, "C": -0.36, "Ir": -1.11}, "cells": [{"contact_face": "(100)", "contact_strains_percent": [-1.8, -5.4], "area_angstrom2": 37.9, "formula": "C40Ir24Si64", "electron_barrier_eV": 0.61, "hole_barrier_eV": 1.61, "interface_energy_J_per_m2": 1.29, "rough_electron_barriers_at_the_semiconductors_upper_and_lower_faces_from_the_field_in_its_middle_eV": [0.49, 0.72], "k_mesh": [4, 4, 1], "largest_force_eV_per_angstrom": 0.075, "relaxation_settled": true, "thickest_mixed_layer_angstrom": 0.0, "contact_atoms": 48, "contact_atoms_over_3.6_angstrom_from_the_semiconductors": 38, "structure_from_the_learned_potential": {"lattice_angstrom": [[6.157, 0.0, 0.0], [0.0, 6.157, 0.0], [1.926, 1.521, 39.653]], "species": ["Ir", "Ir", "Ir", "Ir", "Si", "Si", "Si", "Si", "Ir", "Ir", "Ir", "Ir", "Si", "Si", "Si", "Si", "C", "C", "C", "C", "Si", "Si", "Si", "Si", "C", "C", "C", "C", "Si", "Si", "Si", "Si", "C", "C", "C", "C", "Si", "Si", "Si", "Si", "C", "C", "C", "C", "Si", "Si", "Si", "Si", "C", "C", "C", "C", "Si", "Si", "Si", "Si", "C", "C", "C", "C", "Si", "Si", "Si", "Si", "C", "C", "C", "C", "Si", "Si", "Si", "Si", "C", "C", "C", "C", "Si", "Si", "Si", "Si", "C", "C", "C", "C", "Si", "Si", "Si", "Si", "C", "C", "C", "C", "Si", "Si", "Si", "Si", "Ir", "Ir", "Ir", "Ir", "Si", "Si", "Si", "Si", "Ir", "Ir", "Ir", "Ir", "Si", "Si", "Si", "Si", "Ir", "Ir", "Ir", "Ir", "Si", "Si", "Si", "Si", "Ir", "Ir", "Ir", "Ir", "Si", "Si", "Si", "Si"], "cartesian_positions_angstrom": [[5.834, 4.636, -14.974], [5.834, 1.557, -14.974], [3.317, 3.094, -14.882], [3.317, 6.172, -14.882], [1.223, 6.167, -13.775], [1.223, 3.088, -13.775], [4.652, 3.082, -12.946], [4.652, 6.16, -12.946], [2.934, 4.622, -12.208], [2.934, 1.543, -12.209], [0.139, 1.545, -12.185], [0.139, 4.624, -12.185], [4.586, 4.625, -10.423], [4.586, 1.546, -10.423], [1.563, 1.546, -10.303], [1.563, 4.624, -10.303], [4.607, 3.084, -9.302], [4.607, 6.163, -9.302], [1.55, 3.084, -9.217], [1.55, 0.006, -9.216], [6.144, 3.083, -8.18], [6.144, 6.161, -8.179], [3.092, 3.083, -8.162], [3.092, 0.004, -8.161], [6.145, 1.543, -7.09], [6.145, 4.621, -7.09], [3.089, 4.622, -7.078], [3.088, 1.544, -7.079], [1.537, 4.62, -5.997], [1.537, 1.541, -5.997], [4.619, 1.541, -5.983], [4.619, 4.619, -5.983], [1.538, 0.001, -4.906], [1.538, 3.08, -4.906], [4.619, 0.001, -4.897], [4.619, 3.08, -4.897], [3.079, 3.079, -3.81], [3.079, 0.0, -3.81], [6.157, 3.079, -3.81], [6.157, 0.0, -3.81], [3.079, 4.618, -2.721], [3.079, 1.539, -2.721], [6.157, 4.618, -2.721], [6.157, 1.539, -2.721], [4.618, 1.539, -1.633], [4.618, 4.618, -1.633], [1.539, 1.539, -1.633], [1.539, 4.618, -1.633], [4.618, 3.079, -0.544], [4.618, 0.0, -0.544], [1.539, 3.079, -0.544], [1.539, 0.0, -0.544], [0.0, 0.0, 0.544], [0.0, 3.079, 0.544], [3.079, 0.0, 0.544], [3.079, 3.079, 0.544], [0.0, 1.539, 1.633], [0.0, 4.618, 1.633], [3.079, 1.539, 1.633], [3.079, 4.618, 1.633], [1.539, 4.618, 2.721], [1.539, 1.539, 2.721], [4.618, 4.618, 2.721], [4.618, 1.539, 2.721], [1.539, 0.0, 3.81], [1.539, 3.079, 3.81], [4.618, 0.0, 3.81], [4.618, 3.079, 3.81], [3.079, 3.076, 4.898], [3.079, -0.002, 4.898], [6.158, 3.076, 4.899], [6.158, -0.002, 4.9], [3.078, 1.537, 5.988], [3.078, 4.615, 5.988], [0.0, 1.537, 5.992], [0.001, 4.615, 5.992], [4.616, 4.614, 7.077], [4.615, 1.535, 7.077], [1.542, 1.534, 7.08], [1.542, 4.614, 7.08], [4.614, 3.074, 8.17], [4.613, 6.152, 8.171], [1.544, 3.074, 8.173], [1.544, -0.004, 8.175], [6.155, 6.152, 9.248], [6.156, 3.073, 9.248], [3.081, 3.073, 9.267], [3.081, 6.152, 9.269], [6.153, 1.533, 10.33], [6.153, 4.612, 10.33], [3.083, 4.612, 10.364], [3.083, 1.535, 10.364], [1.52, 1.534, 11.442], [1.52, 4.612, 11.442], [4.637, 1.531, 11.454], [4.637, 4.61, 11.454], [4.668, 6.15, 13.259], [4.668, 3.071, 13.258], [1.518, 3.071, 13.301], [1.518, 6.15, 13.301], [3.035, 4.611, 14.29], [3.035, 1.533, 14.29], [0.012, 0.001, 15.163], [0.012, 3.08, 15.163], [2.156, 0.003, 16.18], [2.156, 3.082, 16.18], [4.622, 1.541, 16.089], [4.622, 4.619, 16.089], [0.677, 1.54, 17.204], [0.677, 4.619, 17.204], [3.786, -0.0, 17.964], [3.786, 3.078, 17.964], [1.588, 0.0, 19.017], [1.588, 3.079, 19.017], [5.267, 1.54, 19.011], [5.266, 4.618, 19.011], [3.075, 1.538, 20.048], [3.075, 4.617, 20.048], [-0.014, -0.001, 20.835], [-0.014, 3.078, 20.835], [2.175, 0.001, 21.844], [2.175, 3.079, 21.844], [4.66, 1.539, 21.886], [4.66, 4.617, 21.886], [0.691, 1.538, 22.914], [0.691, 4.617, 22.914], [3.781, -0.003, 23.695], [3.781, 3.075, 23.695]]}, "structure_relaxed_in_r2scan": {"lattice_angstrom": [[6.157, 0.0, 0.0], [0.0, 6.157, 0.0], [1.891, 1.53, 39.649]], "species": ["Ir", "Ir", "Ir", "Ir", "Si", "Si", "Si", "Si", "Ir", "Ir", "Ir", "Ir", "Si", "Si", "Si", "Si", "C", "C", "C", "C", "Si", "Si", "Si", "Si", "C", "C", "C", "C", "Si", "Si", "Si", "Si", "C", "C", "C", "C", "Si", "Si", "Si", "Si", "C", "C", "C", "C", "Si", "Si", "Si", "Si", "C", "C", "C", "C", "Si", "Si", "Si", "Si", "C", "C", "C", "C", "Si", "Si", "Si", "Si", "C", "C", "C", "C", "Si", "Si", "Si", "Si", "C", "C", "C", "C", "Si", "Si", "Si", "Si", "C", "C", "C", "C", "Si", "Si", "Si", "Si", "C", "C", "C", "C", "Si", "Si", "Si", "Si", "Ir", "Ir", "Ir", "Ir", "Si", "Si", "Si", "Si", "Ir", "Ir", "Ir", "Ir", "Si", "Si", "Si", "Si", "Ir", "Ir", "Ir", "Ir", "Si", "Si", "Si", "Si", "Ir", "Ir", "Ir", "Ir", "Si", "Si", "Si", "Si"], "cartesian_positions_angstrom": [[5.89, 4.628, -15.01], [5.89, 1.55, -15.01], [3.364, 3.089, -14.952], [3.364, 6.168, -14.952], [1.272, 6.164, -13.801], [1.272, 3.085, -13.801], [4.642, 3.079, -13.006], [4.642, 6.158, -13.006], [2.942, 4.617, -12.246], [2.942, 1.538, -12.246], [0.122, 1.542, -12.202], [0.122, 4.62, -12.202], [4.579, 4.619, -10.413], [4.579, 1.54, -10.413], [1.566, 1.54, -10.314], [1.566, 4.619, -10.314], [4.604, 3.079, -9.298], [4.604, 6.158, -9.297], [1.547, 3.079, -9.233], [1.547, 0.001, -9.233], [6.143, 3.079, -8.186], [6.143, 6.158, -8.186], [3.088, 3.079, -8.166], [3.088, 0.001, -8.166], [6.146, 1.54, -7.09], [6.146, 4.618, -7.09], [3.086, 4.618, -7.078], [3.086, 1.54, -7.078], [1.536, 4.618, -5.999], [1.536, 1.54, -5.999], [4.618, 1.54, -5.987], [4.618, 4.618, -5.987], [1.537, 0.0, -4.904], [1.537, 3.079, -4.904], [4.619, 0.0, -4.897], [4.619, 3.079, -4.897], [3.079, 3.079, -3.81], [3.079, 0.0, -3.81], [6.157, 3.079, -3.81], [6.157, 0.0, -3.81], [3.079, 4.618, -2.721], [3.079, 1.539, -2.721], [6.157, 4.618, -2.721], [6.157, 1.539, -2.721], [4.618, 1.539, -1.633], [4.618, 4.618, -1.633], [1.539, 1.539, -1.633], [1.539, 4.618, -1.633], [4.618, 3.079, -0.544], [4.618, 0.0, -0.544], [1.539, 3.079, -0.544], [1.539, 0.0, -0.544], [0.0, 0.0, 0.544], [0.0, 3.079, 0.544], [3.079, 0.0, 0.544], [3.079, 3.079, 0.544], [0.0, 1.539, 1.633], [0.0, 4.618, 1.633], [3.079, 1.539, 1.633], [3.079, 4.618, 1.633], [1.539, 4.618, 2.721], [1.539, 1.539, 2.721], [4.618, 4.618, 2.721], [4.618, 1.539, 2.721], [1.539, 0.0, 3.81], [1.539, 3.079, 3.81], [4.618, 0.0, 3.81], [4.618, 3.079, 3.81], [3.078, 3.078, 4.901], [3.078, -0.0, 4.901], [6.157, 3.078, 4.903], [6.157, -0.001, 4.903], [3.077, 1.539, 5.994], [3.077, 4.617, 5.994], [-0.001, 1.539, 5.997], [-0.001, 4.617, 5.998], [4.614, 4.617, 7.086], [4.614, 1.539, 7.086], [1.54, 1.538, 7.088], [1.54, 4.617, 7.088], [4.612, 3.078, 8.179], [4.612, 6.156, 8.179], [1.542, 3.078, 8.182], [1.541, -0.001, 8.183], [6.152, 6.156, 9.262], [6.152, 3.078, 9.262], [3.079, 3.078, 9.281], [3.079, 6.156, 9.28], [6.15, 1.538, 10.348], [6.15, 4.617, 10.348], [3.08, 4.617, 10.38], [3.08, 1.538, 10.38], [1.517, 1.538, 11.444], [1.517, 4.617, 11.444], [4.632, 1.538, 11.473], [4.632, 4.616, 11.473], [4.668, 6.155, 13.276], [4.668, 3.077, 13.276], [1.547, 3.078, 13.305], [1.547, 6.156, 13.305], [3.065, 4.617, 14.297], [3.065, 1.538, 14.297], [0.02, 0.0, 15.144], [0.02, 3.079, 15.144], [2.159, 0.0, 16.154], [2.159, 3.079, 16.154], [4.656, 1.54, 16.088], [4.656, 4.619, 16.088], [0.687, 1.539, 17.175], [0.687, 4.618, 17.175], [3.788, 0.0, 17.939], [3.788, 3.079, 17.939], [1.593, 0.0, 18.979], [1.593, 3.079, 18.979], [5.257, 1.539, 18.984], [5.257, 4.618, 18.984], [3.072, 1.539, 20.006], [3.072, 4.618, 20.006], [-0.016, 0.0, 20.8], [-0.016, 3.079, 20.8], [2.173, 0.0, 21.794], [2.173, 3.079, 21.794], [4.661, 1.539, 21.836], [4.661, 4.618, 21.836], [0.699, 1.54, 22.878], [0.699, 4.618, 22.878], [3.788, 0.001, 23.661], [3.788, 3.08, 23.661]]}}, {"contact_face": "(110)", "contact_strains_percent": [-1.8, -4.2], "area_angstrom2": 37.9, "formula": "C40Ir16Si62", "electron_barrier_eV": 0.52, "hole_barrier_eV": 1.7, "interface_energy_J_per_m2": 1.47, "rough_electron_barriers_at_the_semiconductors_upper_and_lower_faces_from_the_field_in_its_middle_eV": [0.01, 1.03], "k_mesh": [4, 4, 1], "largest_force_eV_per_angstrom": 0.108, "relaxation_settled": true, "thickest_mixed_layer_angstrom": 0.0, "contact_atoms": 33, "contact_atoms_over_3.6_angstrom_from_the_semiconductors": 21, "structure_from_the_learned_potential": {"lattice_angstrom": [[6.157, 0.0, 0.0], [0.0, 6.157, 0.0], [-2.538, 2.531, 36.695]], "species": ["Si", "Ir", "Ir", "Si", "Si", "Ir", "Ir", "Si", "Si", "Si", "Si", "Si", "Si", "C", "C", "C", "C", "Si", "Si", "Si", "Si", "C", "C", "C", "C", "Si", "Si", "Si", "Si", "C", "C", "C", "C", "Si", "Si", "Si", "Si", "C", "C", "C", "C", "Si", "Si", "Si", "Si", "C", "C", "C", "C", "Si", "Si", "Si", "Si", "C", "C", "C", "C", "Si", "Si", "Si", "Si", "C", "C", "C", "C", "Si", "Si", "Si", "Si", "C", "C", "C", "C", "Si", "Si", "Si", "Si", "C", "C", "C", "C", "Si", "Si", "Si", "Si", "C", "C", "C", "C", "Si", "Si", "Si", "Si", "Si", "Si", "Ir", "Ir", "Si", "Si", "Ir", "Ir", "Si", "Si", "Ir", "Ir", "Si", "Si", "Ir", "Ir", "Si", "Si", "Ir", "Ir", "Si", "Si", "Ir", "Ir", "Si"], "cartesian_positions_angstrom": [[0.085, 4.2, -14.734], [0.956, 1.971, -14.294], [4.016, 5.028, -14.22], [3.188, 2.823, -13.627], [2.366, 0.308, -13.26], [4.647, 1.182, -12.761], [1.461, 4.302, -12.73], [5.401, 5.079, -12.284], [0.471, 2.177, -12.014], [4.229, 1.511, -10.417], [1.918, 4.609, -10.372], [4.316, 4.616, -10.284], [1.825, 1.569, -10.238], [4.614, 3.044, -9.292], [1.536, 6.135, -9.279], [4.579, 0.023, -9.255], [1.578, 3.122, -9.212], [6.142, 6.159, -8.221], [0.004, 3.082, -8.214], [3.068, 6.159, -8.141], [3.1, 3.084, -8.132], [0.005, 1.539, -7.107], [6.144, 4.622, -7.104], [3.079, 1.541, -7.058], [3.085, 4.625, -7.056], [1.527, 4.618, -5.996], [4.63, 1.54, -5.993], [1.531, 1.542, -5.992], [4.626, 4.623, -5.985], [1.535, 0.0, -4.901], [1.534, 3.08, -4.9], [4.622, 0.004, -4.896], [4.621, 3.079, -4.899], [3.079, 3.079, -3.81], [3.079, 0.0, -3.81], [6.157, 3.079, -3.81], [6.157, 0.0, -3.81], [3.079, 4.618, -2.721], [3.079, 1.539, -2.721], [6.157, 4.618, -2.721], [6.157, 1.539, -2.721], [4.618, 1.539, -1.633], [4.618, 4.618, -1.633], [1.539, 1.539, -1.633], [1.539, 4.618, -1.633], [4.618, 3.079, -0.544], [4.618, 0.0, -0.544], [1.539, 3.079, -0.544], [1.539, 0.0, -0.544], [0.0, 0.0, 0.544], [0.0, 3.079, 0.544], [3.079, 0.0, 0.544], [3.079, 3.079, 0.544], [0.0, 1.539, 1.633], [0.0, 4.618, 1.633], [3.079, 1.539, 1.633], [3.079, 4.618, 1.633], [1.539, 4.618, 2.721], [1.539, 1.539, 2.721], [4.618, 4.618, 2.721], [4.618, 1.539, 2.721], [1.539, 0.0, 3.81], [1.539, 3.079, 3.81], [4.618, 0.0, 3.81], [4.618, 3.079, 3.81], [3.078, 3.077, 4.898], [3.079, -0.002, 4.899], [6.158, 3.076, 4.894], [6.157, -0.001, 4.896], [0.001, 4.614, 5.987], [6.157, 1.539, 5.988], [3.08, 1.539, 5.994], [3.078, 4.615, 5.996], [4.623, 4.61, 7.073], [1.537, 1.537, 7.072], [4.623, 1.54, 7.077], [1.535, 4.613, 7.078], [4.629, 6.149, 8.162], [1.537, 0.003, 8.171], [1.531, 3.069, 8.178], [4.62, 3.081, 8.187], [3.091, 6.15, 9.231], [6.153, 0.001, 9.255], [3.068, 3.065, 9.256], [0.004, 3.07, 9.275], [3.064, 4.623, 10.326], [3.1, 1.512, 10.332], [0.033, 4.628, 10.372], [6.122, 1.529, 10.38], [4.625, 4.543, 11.349], [1.536, 1.394, 11.362], [1.55, 4.727, 11.521], [4.596, 1.539, 11.555], [2.366, 2.884, 12.928], [3.887, 5.854, 13.173], [4.625, 3.288, 13.28], [1.56, 0.162, 13.384], [0.689, 4.195, 14.219], [5.976, 1.649, 14.496], [5.154, 5.541, 15.068], [2.096, 2.419, 15.168], [2.873, 0.196, 15.603], [3.737, 3.932, 16.103], [4.606, 1.657, 16.489], [1.473, 4.717, 16.586], [0.631, 2.46, 17.107], [5.952, 0.024, 17.573], [5.126, 3.898, 18.009], [2.085, 0.833, 17.999], [2.868, 4.704, 18.589], [3.793, 2.229, 19.024], [4.58, -0.062, 19.564], [1.507, 3.025, 19.55], [0.708, 0.747, 20.021], [6.008, 4.456, 20.477], [5.153, 2.184, 21.043], [2.044, 5.252, 21.089], [2.908, 3.009, 21.489]]}, "structure_relaxed_in_r2scan": {"lattice_angstrom": [[6.157, 0.0, 0.0], [0.0, 6.157, 0.0], [-2.66, 2.712, 36.659]], "species": ["Si", "Ir", "Ir", "Si", "Si", "Ir", "Ir", "Si", "Si", "Si", "Si", "Si", "Si", "C", "C", "C", "C", "Si", "Si", "Si", "Si", "C", "C", "C", "C", "Si", "Si", "Si", "Si", "C", "C", "C", "C", "Si", "Si", "Si", "Si", "C", "C", "C", "C", "Si", "Si", "Si", "Si", "C", "C", "C", "C", "Si", "Si", "Si", "Si", "C", "C", "C", "C", "Si", "Si", "Si", "Si", "C", "C", "C", "C", "Si", "Si", "Si", "Si", "C", "C", "C", "C", "Si", "Si", "Si", "Si", "C", "C", "C", "C", "Si", "Si", "Si", "Si", "C", "C", "C", "C", "Si", "Si", "Si", "Si", "Si", "Si", "Ir", "Ir", "Si", "Si", "Ir", "Ir", "Si", "Si", "Ir", "Ir", "Si", "Si", "Ir", "Ir", "Si", "Si", "Ir", "Ir", "Si", "Si", "Ir", "Ir", "Si"], "cartesian_positions_angstrom": [[0.172, 4.14, -14.729], [1.085, 1.919, -14.239], [4.108, 4.981, -14.244], [3.282, 2.783, -13.687], [2.518, 0.304, -13.213], [4.773, 1.157, -12.795], [1.564, 4.333, -12.744], [5.473, 5.051, -12.284], [0.527, 2.201, -11.995], [4.258, 1.501, -10.443], [1.902, 4.602, -10.379], [4.339, 4.607, -10.293], [1.848, 1.567, -10.224], [4.616, 3.038, -9.303], [1.537, 6.127, -9.283], [4.583, 0.013, -9.268], [1.573, 3.127, -9.215], [6.142, 6.154, -8.223], [0.001, 3.081, -8.213], [3.074, 6.153, -8.143], [3.102, 3.084, -8.134], [0.002, 1.537, -7.108], [6.143, 4.62, -7.102], [3.075, 1.538, -7.061], [3.089, 4.622, -7.052], [1.527, 4.616, -5.998], [4.629, 1.537, -5.996], [1.528, 1.54, -5.995], [4.628, 4.622, -5.985], [1.535, -0.001, -4.899], [1.534, 3.079, -4.898], [4.623, 0.003, -4.893], [4.622, 3.077, -4.897], [3.079, 3.079, -3.81], [3.079, 0.0, -3.81], [6.157, 3.079, -3.81], [6.157, 0.0, -3.81], [3.079, 4.618, -2.721], [3.079, 1.539, -2.721], [6.157, 4.618, -2.721], [6.157, 1.539, -2.721], [4.618, 1.539, -1.633], [4.618, 4.618, -1.633], [1.539, 1.539, -1.633], [1.539, 4.618, -1.633], [4.618, 3.079, -0.544], [4.618, 0.0, -0.544], [1.539, 3.079, -0.544], [1.539, 0.0, -0.544], [0.0, 0.0, 0.544], [0.0, 3.079, 0.544], [3.079, 0.0, 0.544], [3.079, 3.079, 0.544], [0.0, 1.539, 1.633], [0.0, 4.618, 1.633], [3.079, 1.539, 1.633], [3.079, 4.618, 1.633], [1.539, 4.618, 2.721], [1.539, 1.539, 2.721], [4.618, 4.618, 2.721], [4.618, 1.539, 2.721], [1.539, 0.0, 3.81], [1.539, 3.079, 3.81], [4.618, 0.0, 3.81], [4.618, 3.079, 3.81], [3.078, 3.078, 4.898], [3.079, -0.001, 4.9], [6.158, 3.077, 4.896], [6.157, -0.001, 4.898], [0.001, 4.615, 5.992], [6.157, 1.539, 5.993], [3.08, 1.54, 5.997], [3.077, 4.615, 5.997], [4.621, 4.612, 7.078], [1.538, 1.538, 7.08], [4.62, 1.541, 7.084], [1.536, 4.616, 7.085], [4.626, 6.148, 8.167], [1.54, 0.004, 8.179], [1.533, 3.072, 8.181], [4.618, 3.083, 8.188], [3.093, 6.151, 9.252], [6.153, -0.001, 9.262], [3.068, 3.069, 9.271], [0.003, 3.072, 9.279], [3.064, 4.622, 10.357], [3.1, 1.521, 10.35], [0.037, 4.623, 10.376], [6.12, 1.532, 10.384], [4.637, 4.538, 11.37], [1.526, 1.385, 11.366], [1.541, 4.717, 11.561], [4.607, 1.551, 11.576], [2.385, 2.809, 12.991], [3.913, 5.855, 13.192], [4.643, 3.292, 13.304], [1.608, 0.19, 13.369], [0.736, 4.212, 14.252], [5.962, 1.642, 14.524], [5.15, 5.506, 15.078], [2.083, 2.389, 15.208], [2.845, 0.137, 15.634], [3.727, 3.912, 16.14], [4.572, 1.633, 16.472], [1.452, 4.679, 16.657], [0.589, 2.438, 17.125], [5.933, 0.03, 17.58], [5.12, 3.893, 18.032], [2.071, 0.851, 18.025], [2.893, 4.717, 18.601], [3.757, 2.265, 19.041], [4.564, -0.006, 19.55], [1.488, 3.07, 19.587], [0.648, 0.81, 19.996], [6.007, 4.542, 20.491], [5.149, 2.269, 21.043], [2.063, 5.363, 21.043], [2.947, 3.133, 21.472]]}}], "notes_on_the_results": {"notes": ["at electron barriers under 0.02 eV the Fermi level is inside r²SCAN's own conduction band, whose electrons may hold the barrier up", "the search could add or remove atoms at the chemical potentials given, as if from a reservoir, and the interface energy includes what that gained; had the two crystals been their only source, with pure elements left over, the same cells would give 1.60 J/m², or less if those elements reacted in turn", "the learned potential has this contact's own cell up to 5% from r²SCAN's, so its choice of cells, and the strain energy that the interface energy rests on, are less sure"]}, "run_times": ["structure search with the learned potential PET-MAD, 2 runs (118 to 128 atoms): 408 to 626 s each on 16 vCPUs (AMD EPYC, Intel Xeon).", "r²SCAN relaxation in our DFT code, 2 runs (118 to 128 atoms): 62 to 136 s each on 16 vCPUs (AMD EPYC, Intel Xeon).", "r²SCAN single point in our DFT code (128 atoms): 225 s on 16 vCPUs (AMD EPYC).", "r²SCAN single point in our DFT code (118 atoms): 51 s on 16 vCPUs (AMD EPYC)."]}